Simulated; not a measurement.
{"formula": "CaAuSi", "space_group": "P-6m2", "property": "orbital make-up of the electronic states", "method": {"name": "r²SCAN, with Löwdin's projections of the states", "program": "our DFT code", "known_error": "In our tests on 61 crystals, our DFT code and VASP agreed within 0.05 eV on a centre and 1 point on a share nine times in ten, but another choice of orbitals often changes a share by 10 to 60% of itself, and typically moves a centre by 0.1 eV, or by 0.3 for an early metal's d and 0.7 for a metal's p."}, "notes": ["Our DFT code projects the states on free atoms' orbitals, made orthogonal by Löwdin's method, and our own script averages over energy, so counts and shares are approximate.", "A shell's centre is the mean energy of the middle 80% of its filled states, over all its element's atoms, and its marks are the means around their 10% and 90% points. Its count includes its share of the bonds, so a formally empty shell has one too.", "Energies are from the Fermi level, and states are counted down to −12 eV, or −17 for Si 3p. A shell may have gaps between its marks, so its centre is a mean and needn't be a level. Weight in a distant band can pull a mark far out, and the centre too.", "Densities of states are of both spins, and are converged to about 5%, except beside narrow peaks and in dips. Those at the Fermi level are averaged over about 0.1 eV, so beside a steep edge they take in its tail.", "The rest of the states lies in shells that aren't named, such as most elements' outer s, or in no orbital, as between the atoms. Most metals' empty p shells aren't projected on, so their neighbours' counts and shares take in part of that weight.", "The empty d shell of Ca is projected on for the shares, and not for the counts.", "The d shell of Ca is wide enough to take in part of the neighbours' states, so its weight at the Fermi level can be too high.", "These states are calculated without spin–orbit coupling, which would split Au 5d."], "structure": {"cell": {"a": 4.249, "c": 4.189}, "sites": [["Ca", "1a", 0, 0, 0], ["Au", "1d", "1/3", "2/3", 0.5], ["Si", "1f", "2/3", "1/3", 0.5]], "relaxed_in": "r²SCAN", "starting_structure": "a calculated one from the Materials Project"}, "values": {"filled_shells": {"Au 5d": {"electrons_per_atom": 9.6, "centre_eV": -5.34, "lower_mark_eV": -6.4, "upper_mark_eV": -4.0}, "Si 3p": {"electrons_per_atom": 3.6, "centre_eV": -2.57, "lower_mark_eV": -6.1, "upper_mark_eV": -0.4}}, "states_at_the_fermi_level_per_eV_per_atom": 0.39, "mean_states_per_eV_per_atom_in_ranges_from_the_fermi_level": {"−1.5 to 0 eV": 0.51, "−0.3 to 0 eV": 0.42, "0 to 0.3 eV": 0.44, "0 to 1.5 eV": 0.36}, "shares_at_the_fermi_level_percent": {"Si 3p": 56, "Ca 3d": 22, "Au 5d": 9, "the rest": 12}, "states_at_the_fermi_level_per_eV_per_atom_of_its_element": {"Ca 3d": 0.26, "Au 5d": 0.11, "Si 3p": 0.65}}, "ground_state": {"method": "r²SCAN", "program": "our DFT code", "energy_above_hull_meV_per_atom": 30, "magnetic_order": "none"}, "notes_on_the_results": {"notes": ["Within 1.5 eV of the Fermi level the density of states, per eV and atom and averaged over about 0.1 eV, is highest (0.64) at −1.05 eV. It stays above half of that from −2.12 to +0.93 eV, which reaches beyond those 1.5 eV. Within 1.5 eV of the Fermi level it is lowest (0.24) at +1.45 eV.", "The remaining notes are on the crystal's structure and ground state.", "The crystal lies 30 meV per atom above another structure of this formula, one from OQMD in space group Imm2."]}, "run_times": {"this_property": ["Our DFT code, r²SCAN single point with density of states, 2 runs (3 atoms, 900 k-points, 5,184-point k-mesh for the density of states): 14 to 21 s each on 4 vCPUs (AMD EPYC).", "Of these, the runs added for the analysis of the shells (methods run: r²SCAN) used 84 vCPU-seconds.", "Of these, the runs added for the analysis of the Fermi level (methods run: r²SCAN) used 56 vCPU-seconds.", "A calculation may also rest on runs that weren't added for it."]}}